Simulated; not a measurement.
{"formula": "Sr3Sn2VO9", "space_group": "C2/m", "property": "magnetic ordering temperature, exchange couplings and magnons", "method": {"name": "r²SCAN+U (U = 1 eV on V) fit to collinear orders' energies, with a classical Monte Carlo", "program": "The DFT code and UppASD 6.0.2", "known_error": "On oxides and fluorides with a U it was mostly too low, and came within a quarter of the measured ordering temperature for 7 of 9 in our first test but only 1 of 11 in a second, where it gave 0.1 to 2 times the measured one, and it was far too high for a ferromagnetic iodide."}, "notes": ["These values belong to the calculated collinear order, which may well not be the real one, and another order would have others.", "The couplings are from the energies of collinear orders, with the relaxed crystal held. 17 runs were made, in cells of up to 60 atoms. The k-meshes have 12 to 24 points.", "The model leaves out anisotropy, which can hold a collinear order against a small gain.", "The Curie–Weiss temperature is much rougher than an ordering temperature, and can have the wrong sign where couplings compete.", "A coupling's neighbours are the number of such pairs that an atom of its first site has, on average.", "With the same couplings, quantum spins S would have mean-field and Curie–Weiss temperatures (S + 1)/S times as large as these classical ones.", "With a U the couplings and magnons may still be too strong. Classical spins order too low, which can hide that in the temperature.", "The values leave out spin–orbit coupling.", "The remaining notes are on the crystal's structure and ground state.", "r²SCAN+U can choose the wrong magnetic order, or give one to a crystal that really has none.", "A U can give moments to a compound with one d electron that really has none, as it does the metal SrVO₃, and VO₂, whose ions really pair.", "With a U, an order of the d orbitals can distort a crystal far more than it really does."], "caution": "Some of these results are doubtful; see the notes after them.", "structure": {"cell": {"a": 9.739, "b": 5.679, "c": 6.921, "beta": 91.02}, "sites": [["Sr", "2a", 0, 0, 0], ["Sr", "4i", 0.3349, 0, 0.3351], ["Sn", "4i", 0.3307, 0, 0.827], ["V", "2c", 0, 0, 0.5], ["O", "2b", 0, 0.5, 0], ["O", "4e", 0.25, 0.25, 0], ["O", "4i", 0.145, 0, 0.6765], ["O", "8j", 0.095, 0.2465, 0.3491]], "relaxed_in": "r²SCAN+U (U = 1 eV on V)", "starting_structure": "a calculated one from the Alexandria database"}, "values": {"neel_temperature_K": null, "mean_field_temperature_K": null, "curie_weiss_temperature_K": -6.2, "model_keeps_the_order": false, "magnon_bandwidth_meV": null, "mean_spins_with_what_they_induce_μB": {"V": 1.0}, "chief_couplings": [{"pair": "V–V", "distance_Å": 5.64, "neighbours": 2, "spins": "opposed", "J_meV": 0.02}, {"pair": "V–V", "distance_Å": 5.64, "neighbours": 2, "spins": "parallel", "J_meV": 0.01}, {"pair": "V–V", "distance_Å": 5.68, "neighbours": 2, "spins": "opposed", "J_meV": -0.86}, {"pair": "V–V", "distance_Å": 6.92, "neighbours": 2, "spins": "parallel", "J_meV": 0.02}]}, "ground_state": {"method": "r²SCAN+U", "program": "dft", "energy_above_hull_meV_per_atom": 50, "magnetic_order": "antiferromagnetic"}, "notes_on_the_results": {"notes": ["They are fitted to E = −Σ J e·e over pairs of unit vectors, so a positive J favours parallel spins. There are 7 couplings, out to 9.0 Å, which take in those of longer bonds. Of the couplings, 3 are too small to tell from none, and taken as none. The fit has no separate term for one bond within that reach, at 8.95 Å, so its coupling is either missing or taken in by others. The fit misses the energies by 0.01 meV per spin, where those energies span 1.8 meV per spin.", "All of one atom's couplings add up to: V +1.74 meV. In such a sum each counts as positive where it favours this order. In the model, parallel spins lie 1.7 meV per spin above this order, with the structure held.", "Cooled in UppASD, the model ends in another collinear order, 0.02 meV per spin below this order. That gain is 2.4% of the cooled state's energy. In that state the V–V pairs at 5.64 Å that are opposed in this order have a mean cosine of +1.00, and the V–V pairs at 5.64 Å that are parallel in this order have a mean cosine of −1.00.", "In a classical Monte Carlo (UppASD) the cooled state orders at 1.7 K, against 6.9 K in mean field. Since that state isn't the collinear order that was calculated, neither of its temperatures is given as a value. In one direction its order has next to no stiffness, since its layers or chains are hardly coupled or since couplings cancel, and a lone layer or chain of such spins never quite orders. So the Monte Carlo's figure is only an estimate: the temperature at which the order spreads across the finite sample that was simulated, or across one of its layers. Whether and where the real crystal orders would depend on its anisotropy and on quantum fluctuations, which are left out.", "The remaining notes are on the crystal's structure and ground state.", "The crystal's relaxation began in space group P-3m1 with 15 atoms in the primitive cell, and didn't keep that symmetry."]}, "run_times": {"this_property": ["r²SCAN+U single point, 17 runs (spin-polarised): from 12 s (30 atoms, 24 k-points) to 38 s (60 atoms, 16 k-points) on 16 vCPUs (AMD EPYC), summing to 7.7 min.", "UppASD, classical Heisenberg Monte Carlo temperature scan with the model's ground state (2 spins and 8 couplings per cell, supercells of some thousands of spins): 34 s on 16 vCPUs (AMD EPYC).", "Together these used 2.2 vCPU-hours."]}}